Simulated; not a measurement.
{"formula": "BaSrAg2Te2F2", "space_group": "P4mm", "property": "point defect", "of": {"defect": "Ag vacancy"}, "method": {"name": "r²SCAN supercell at one k-point, searched from several starting structures in PBEsol, corrected for its size, and set against HSE06's band edges", "program": "VASP 6.6.1, with our DFT code for the band edges and the permittivity, and pydefect 0.10.1 for the correction"}, "notes": ["Charges from +1 to −1 were calculated, in a supercell of 48 atoms whose images lie 9.9 Å apart. There, at one mean-value k-point, away from Γ, VASP relaxed seven defect structures with PBEsol, and then, with r²SCAN, the best at each charge that the defect held. A relaxation stops, often at its first step in the second functional, once it is predicted to gain under 4 meV more in the first or 8 meV in the second, and that gain is counted. One that runs out of steps may have up to 50 meV left. The size correction (after Kumagai and Oba) uses a static permittivity of 13.2 to 13.9 by axis.", "The remaining notes are on the crystal's structure and ground state.", "r²SCAN puts Cu's and Ag's filled d levels too high, so such a compound's gap is typically 0.6 to 1.1 eV too narrow, and can close.", "With spin–orbit coupling a gap in r²SCAN is usually too narrow, so it needn't be nearer the real one than the gap without."], "structure": {"cell": {"a": 4.439, "c": 9.715}, "sites": [["Ag", "2c", 0.5, 0, 0], ["Ba", "1a", 0, 0, 0.3634], ["Sr", "1b", 0.5, 0.5, 0.6436], ["Te", "1a", 0, 0, 0.8091], ["Te", "1b", 0.5, 0.5, 0.1925], ["F", "2c", 0.5, 0, 0.5159]], "relaxed_in": "r²SCAN", "starting_structure": "a calculated one from the Open Quantum Materials Database"}, "values": {"host_band_gap_eV": 2.29, "stable_charges": [0, -1], "transition_levels": [{"charges": "0/-1", "above_valence_band_eV": 0.07, "below_conduction_band_eV": 2.22, "kind": "shallow acceptor"}], "formation_energy_with_fermi_level_at_valence_band_top_eV": {"0": 0.85, "-1": 0.92}, "formation_energy_with_fermi_level_in_mid_gap_eV": -0.22, "growth_for_these_energies": {"favours_the_defect": "most", "chemical_potentials_from_elements_at_0_K_eV": {"Ag": -0.18}, "in_equilibrium_with": ["the phases into which the crystal would decompose, in its place", "solid BaAgTeF from the Materials Project", "solid SrAgTeF from the Materials Project", "solid SrF₂ from the Materials Project", "solid Ba₃Ag₂Te₆ from our own calculations"]}, "opposite_growth": {"chemical_potentials_from_elements_at_0_K_eV": {"Ag": 0.0}, "in_equilibrium_with": ["the phases into which the crystal would decompose, in its place", "elemental Ag"], "adds_to_formation_energy_eV": 0.18}}, "ground_state": {"method": "r²SCAN", "program": "our DFT code", "energy_above_hull_meV_per_atom": 7, "magnetic_order": "none"}, "notes_on_the_results": {"notes": ["Aligned by the mean electrostatic potential, HSE06's valence-band top lies 0.32 eV below r²SCAN's, and its conduction-band bottom 0.07 eV above r²SCAN's, whose gap is 1.90 eV with the supercell's settings. These values leave out spin–orbit coupling, which narrows the ground state's gap by 0.20 eV. Unless it is said below, a deep level stays put while those edges move, so its depth changes by that edge's shift.", "The level (0/−1) is shallow: no deeper state of its hole was found by a search that began in PBEsol, and a hydrogen-like model with a calculated band mass of 0.88 free-electron masses binds it by roughly 0.066 eV.", "At a charge of −1, its 4 nearest Te (at first 2.90 Å away) move about 0.05 Å inwards, and its 4 nearest Ag (at first 3.14 Å away) move about 0.05 Å inwards.", "These energies put the crystal 7 meV per atom above its competing phases of other formulas, which is within the functional's error, so it is taken as level with them, which narrows the chemical potentials' range or fixes them.", "F₂ is taken as no richer than at 1000 K and 1 bar, and all else is at 0 K. With the Fermi level less than 1.37 eV below the conduction-band bottom its energy is below zero, so it would form until it had pushed the Fermi level back."], "on_the_method": {"known_error": "This sort of defect wasn't checked systematically, but donors' levels deeper than 0.1 eV were 0.4 eV from measured ones on average, and anion vacancies' 0.6 eV; formation energies were 0.5 eV off for Schottky and Frenkel pairs, nearly all in halides, and a like calculation of neutral oxygen vacancies was 0.8 eV off."}}, "run_times": {"this_property": ["Our DFT code, r²SCAN single point (8 atoms, 75 k-points): 8 s on 4 vCPUs (AMD EPYC).", "Our DFT code, HSE06 single point with band energies (8 atoms, 75 k-points, bands at 1 k-point): 39 s on 16 vCPUs (AMD EPYC).", "Our DFT code, r²SCAN single point with band energies (8 atoms, 147 k-points, bands at 4 k-points): 11 s on 4 vCPUs (AMD EPYC).", "Our DFT code, r²SCAN DFPT Γ-point phonons, permittivity and Born charges with their ground state (8 atoms, 72 k-points, 200-point k-mesh for the density and further k-points of its own for the field's response): 34 s on 16 vCPUs (AMD EPYC).", "pydefect, finite-size charge corrections, 7 runs: 2 to 3 s each on 4 vCPUs (AMD EPYC), summing to 15 s.", "Its runs, timed or not, include those on the perfect crystal, and any on an element, but not those behind its hull of competing phases."]}}